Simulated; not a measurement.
{"formula": "Ag2ZnSiS4", "space_group": "Pmn2_1", "property": "refractive index and optical absorption", "method": {"name": "r²SCAN by independent particles, moved to HSE06's gap, without excitons, local fields, phonons or spin–orbit coupling", "program": "dft", "known_error": "In our tests on 54 crystals with direct gaps over 1.2 eV, it missed the refractive index measured below the gap by 3% on average, while Abbe numbers were about a quarter too high, and absorption near the edge was often only half the measured."}, "notes": ["The onsets share the error of HSE06's gap. In our tests on 80 compounds of Cu or Ag, HSE06 missed the measured gap by 0.35 eV on average, and was usually too narrow.", "The remaining notes are on the crystal's structure and ground state.", "r²SCAN puts Cu's and Ag's filled d levels too high, so such a compound's gap is typically 0.6 to 1.1 eV too narrow, and can close."], "values": {"refractive_index_at_long_wavelengths": 2.37, "electronic_permittivity": 5.61, "refractive_index_at_589_nm": 2.49, "refractive_index_at_589_nm_by_polarisation": {"along a": 2.43, "along b": 2.51, "along c": 2.52}, "birefringence_at_long_wavelengths": 0.083, "birefringence_at_589_nm": 0.092, "abbe_number": null, "onset_of_direct_absorption_at_1_per_μm_eV": 2.98, "onset_above_band_gap_eV": 0.44, "onset_of_direct_absorption_at_10_per_μm_eV": 4.19, "direct_absorption_at_589_nm_per_μm": 0, "efficiency_of_an_ideal_solar_cell_0.5_μm_thick_by_direct_absorption_percent": 6.2}, "structure": {"cell": {"a": 7.321, "b": 7.045, "c": 6.444}, "sites": [["Ag", "4b", 0.2395, 0.1662, 0], ["Zn", "2a", 0, 0.3614, 0.4809], ["Si", "2a", 0, 0.6637, 0.9849], ["S", "2a", 0, 0.3909, 0.8452], ["S", "2a", 0, 0.6522, 0.3152], ["S", "4b", 0.2387, 0.8196, 0.8904]], "relaxed_in": "r²SCAN", "starting_structure": "a calculated one from the Open Quantum Materials Database"}, "ground_state": {"method": "r²SCAN", "program": "dft", "energy_above_hull_meV_per_atom": 14, "magnetic_order": "none"}, "notes_on_the_results": {"notes": ["Every transition is moved up by 0.69 eV, which makes the least direct gap 2.54 eV, as in HSE06. That is also its band gap.", "The transition across r²SCAN's least direct gap, at Γ, is forbidden or nearly so: its Kane energy 2|p|²/m is under 0.01 eV. The first transition at that point whose mean Kane energy is 1 eV or more lies 0.09 eV higher.", "Direct absorption that is under 1 per μm, but can still matter in a thick piece, begins at the least direct gap of 2.54 eV.", "Some polarisation reaches 1 per μm at 2.67 eV, and at 3.12 eV all of them do, a spread of 0.45 eV. By axis, it is first reached at 2.67 eV along a, 3.12 eV along b and 3.04 eV along c.", "Up to 10 eV, the mean ε₂, smoothed, has a peak of 7.6 at 7.3 eV.", "The mean index rises by 0.1042 from 656 to 486 nm, for an Abbe number of 14.3, which doesn't count, since the crystal absorbs at or near those wavelengths.", "Sunlight (AM1.5G) offers 5.7 mA/cm² above the band gap of 2.54 eV, of which a film 500 nm thick on a mirror, with no reflection at its front, absorbs 3.0. With only the radiative loss of a perfect absorber with that gap, a film's efficiency would be 6.2%.", "The remaining notes are on the crystal's structure and ground state.", "The crystal lies 14 meV per atom above another structure of this formula, one from the Materials Project in space group Pc."]}, "run_times": {"this_property": ["HSE06 single point (16 atoms, 36 k-points): 22 s on 16 vCPUs (AMD EPYC).", "r²SCAN single point with independent-particle optics, 2 runs (16 atoms, 54 k-points): 20 s (1 k-point for the optics, 27 empty bands) and 6.5 min (64 empty bands) on 4 vCPUs (AMD EPYC).", "Together these used 33 vCPU-minutes."]}}